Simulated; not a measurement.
{"formula": "CaAc2InN", "space_group": "P4/mmm", "property": "relaxed structure and formation energy", "method": {"name": "r²SCAN+rVV10", "program": "dft", "known_error": "On compounds with a large volume per atom in our tests, it missed measured formation enthalpies by 0.06 eV per atom and volumes by 1.7% on average."}, "notes": ["A learned potential took the relaxation's first steps, and DFT finished it. No distortion of lower symmetry was looked for, except any that an order of spins or orbitals brings, so the crystal may be unstable against one.", "The values with spin–orbit coupling rest on a further run, with no atom moved. All the others leave it out.", "The hull is built from a list of measured and predicted phases of these elements, in the same method. Most of those were relaxed by a learned potential and then loosely by DFT, which in a few left the potential's cell as it was.", "The states at the Fermi level are averaged over about 0.1 eV.", "The formation energy is relative to fcc Ca, fcc Ac, fcc In and N₂ molecules.", "Our list of phases has no other structure of this formula, so none was compared.", "Actinium has no stable isotope, so this crystal is radioactive."], "structure": {"cell": {"a": 5.338, "c": 4.971}, "sites": [["Ca", "1a", 0, 0, 0], ["Ac", "2e", 0, 0.5, 0.5], ["In", "1c", 0.5, 0.5, 0], ["N", "1b", 0, 0, 0.5]], "relaxed_in": "r²SCAN+rVV10", "before_relaxation": {"source": "a calculated one from the Alexandria database", "space_group": "P4/mmm", "cell": {"a": 5.365, "c": 5.002}, "sites": [["Ca", "1a", 0, 0, 0], ["Ac", "2e", 0, 0.5, 0.5], ["In", "1c", 0.5, 0.5, 0], ["N", "1b", 0, 0, 0.5]]}}, "values": {"formation_energy_eV_per_atom": -0.921, "energy_above_hull_meV_per_atom": 0, "cohesive_energy_eV_per_atom": 4.39, "band_gap_eV": 0.0, "states_at_fermi_level_per_eV_per_atom": 0.18, "unenhanced_sommerfeld_coefficient_mJ_per_K2_per_mol_of_atoms": 0.42, "density_g_per_cm3": 7.3, "volume_Å3_per_atom": 28.33, "magnetic_order": "none", "formation_energy_with_spin_orbit_eV_per_atom": -0.924, "band_gap_with_spin_orbit_eV": 0.0, "states_at_fermi_level_with_spin_orbit_per_eV_per_atom": 0.18, "dimensions_of_bonding": 3, "is_polar": false, "nearest_neighbours_Å": {"Ca–N": 2.49, "Ac–N": 2.67, "Ac–In": 3.65}, "neighbours": {"Ca": "2 N at 2.49 Å (180° apart), 8 Ac at 3.65 Å and 4 In at 3.77 Å", "Ac": "2 N at 2.67 Å (180° apart), 4 Ca at 3.65 Å, 4 In at 3.65 Å and 4 Ac at 3.77 Å", "In": "8 Ac at 3.65 Å and 4 Ca at 3.77 Å [cuboctahedron]", "N": "2 Ca at 2.49 Å and 4 Ac at 2.67 Å [NCa₂Ac₄ octahedron]"}, "lowest_mixture_of_other_formulas": [{"formula": "Ac3InN", "space_group": "Pm-3m", "share_of_atoms": 0.5, "formation_energy_eV_per_atom": -0.884, "structure_is_by_analogy": true}, {"formula": "Ca2AcInN", "space_group": "P4/mmm", "share_of_atoms": 0.5, "formation_energy_eV_per_atom": -0.873, "structure_is_from": "Alexandria"}], "energy_above_that_mixture_meV_per_atom": -43}, "notes_on_the_results": {"notes": ["The relaxed crystal is itself among the listed phases, one from Alexandria.", "No lower state came from starting with parallel spins.", "It has no gap, as the valence and conduction bands overlap, by at least 0.58 eV.", "With spin–orbit coupling it has no gap, as the valence and conduction bands overlap by at least 0.60 eV. Without it there is none, as they overlap by at least 0.58 eV. The two overlaps come from different k-points, so a change in them needn't all be the coupling's."]}, "run_times": {"relaxation_and_ground_state": ["The learned potential PET-MAD, first guess at the structure, which DFT may not use (5 atoms): 11 s on 4 vCPUs (AMD EPYC).", "r²SCAN+rVV10 single point, 5 runs (5 atoms): from 14 s (250 k-points, light settings) to 53 s (250 k-points, spin-polarised, light settings) on 4 vCPUs (Intel Xeon), summing to 2.5 min.", "r²SCAN+rVV10 relaxation (5 atoms, 250 k-points, 5 steps): 72 s on 4 vCPUs (Intel Xeon).", "r²SCAN+rVV10 single point with band energies, 3 runs (5 atoms, 320 k-points): from 12 s (bands at 6 k-points) to 32 s (bands at 168 k-points) on 4 vCPUs (Intel Xeon), summing to 59 s.", "r²SCAN+rVV10 single point with band energies (5 atoms, 320 k-points, bands at 486 k-points): 20 s on 16 vCPUs (Intel Xeon).", "r²SCAN+rVV10 single point with density of states (5 atoms, 128 k-points, 1,024-point k-mesh for the density of states): 15 s on 4 vCPUs (Intel Xeon).", "r²SCAN+rVV10+SOC single point with density of states (5 atoms, 128 k-points, 1,024-point k-mesh for the density of states): 73 s on 16 vCPUs (Intel Xeon).", "r²SCAN+rVV10+SOC single point with band energies (5 atoms, 128 k-points, bands at 13 k-points): 68 s on 4 vCPUs (Intel Xeon).", "Together these used 50 vCPU-minutes."]}}